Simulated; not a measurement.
{"title": "A matched pair for the selective deposition of Ru: RuO₄, with no inhibitor, on Ru(0001) and on methoxylated cristobalite", "precursor": "RuO₄ [ruthenium tetroxide]", "co-reactant": "H₂ [hydrogen]", "series": ["Selective deposition: each precursor, with no inhibitor, on two surfaces. The first is bare Ru(0001), and the second is α-cristobalite SiO₂(101) with 4.9 OCH₃ per nm²", "Selective deposition: RuO₄ [ruthenium tetroxide], with no inhibitor, on two surfaces. The first is bare Ru(0001), and the second is each member in turn"], "method": "Plane-wave PAW DFT, on periodic slabs. Learned potentials quenched any glass and proposed the poses and paths, and r²SCAN+rVV10 refined the lowest, so it gives the structures, bond lengths and charges. The other functionals' energies are single points on those structures, with hybrids only where the slab has a gap. A lower pose or path may exist, and only a few sorts of first reaction were searched.", "known_errors": "Such calculations failed our test of whether they predict a measured selectivity. A kinetic rule, which we fixed beforehand, turned their energies into a call of growth on one surface, on the other, or with no selectivity. It was right for 22 of 50 published cases (44%), where always saying “no selectivity” is right for 25. Of the 25 selective cases it got 6 and had 3 backwards, and it called 9 of the other 25 selective. Where all the functionals agreed it was right for 19 of 38. On 24 further cases it got 11, as does that same guess. This tests the slabs, the energies and that rule together, and says nothing of any one energy's accuracy. The simpler comparisons of rates that are given here weren't tested themselves, and neither they nor the methods' agreement should be read as a forecast of whether or where a film grows. Each surface is one small, ideal patch, which is taken to stay as it is. A rate is that of the most reactive site that was found, however scarce, so a face with few such sites can seem as reactive as one with many. Steps, grain boundaries, dirt, later reactions, the precursor's decomposition in the gas and the growth of nuclei are left out, so a ratio of first steps' rates isn't a film's selectivity. This method's transition states missed our check against measurements: r²SCAN+rVV10 put 18 of 19, mostly of small molecules on silicon and metals, lower against the gas than experiments do, and was off by 0.38 eV on average (76% of their mean size, or 3.7 decades in a rate at 250 °C), and rev-vdW-DF2 by 0.30 eV (59%). A second check judged r²SCAN+rVV10's mean errors by pass marks that we fixed beforehand. Its measurements are mostly of small molecules, and its desorptions mostly of weakly bound ones, near 200 K. The 55 free-energy barriers to desorption from metals were 22% off, mostly too high, which passes, but is no better than guessing one value for all (rev-vdW-DF2 was 30% off, mostly too low, and misses). Without Au and Ag r²SCAN+rVV10's error is 32%, which would miss. The 31 on bare oxides and graphite were 18% off, which passes (rev-vdW-DF2 was 29% off, and misses). The 20 prefactors of desorption were 1.5 decades off, mostly too high, which only just passes, but is no better than guessing one value for all. The 16 free-energy barriers to a first reaction on metals were 26% off, mostly too low, which misses (rev-vdW-DF2 was 26% off, mostly too low, and misses). The 14 free-energy barriers to a layer's decomposition on metals were 51% off, mostly too high, which misses, and is no better than guessing one value for all (rev-vdW-DF2 was 50% off, and misses). The worst was four times too high, in a perfect layer that left its fragments no free site, and 3 more layers gave no value. The 10 chances that a precursor reacts at a collision were 4.2 decades off, too high in 8, which misses, and is no better than guessing one value for all (rev-vdW-DF2 was 4.0 decades off, too high in 8, and misses). About half of those references are our estimates from the dose that saturates a face, whereas the calculation is for its best site. The 12 chances that H₂ or CH₄ reacts at a collision with a metal were 1.6 decades off, too high in 12, which passes (rev-vdW-DF2 was 1.0 decades off, too high in 10, and passes). The 43 full layers' densities were 27% off, which misses. On metals the outcome was right for 42 of 43 molecules that react on heating, and 18 of 27 that leave whole, which misses. Another 5 of its slowest cases hadn't ended. No rate was checked for a precursor of Mo, Ru or Hf, on a native oxide, or for any precursor on a layer.", "definitions": "Energies are electronic ones, in eV, with no zero-point term. A binding energy, a top and a reaction energy count from the surface and the molecule apart, and are negative where they lie lower. A reaction's top is its highest saddle, or what stands in for one, and its products may lie higher still. Its barrier is that top above the whole molecule's bound state, as it's given. No barrier was searched between that state and the gas or a path's start, so the desorption barrier is taken as the binding's size. A reaction's values are those of the site where its path was followed, and its product may lie lower at another. A table of the fastest reaction's rates takes each method's own fastest at each temperature. A star marks what is bound to the surface, and ·H a molecule or ligand that has taken up a hydrogen.", "rates": {"about": "Rates are by transition-state theory, from each named method's energies on r²SCAN+rVV10's structures, with a value for each temperature. The spread is the range of the methods' logarithms. rev-vdW-DF2 and optB88-vdW are close kin, so their agreement shows little. Gases are ideal, with their translation, rigid rotation, symmetry number and spin. Calculated vibrations are r²SCAN+rVV10's harmonic ones, of the whole molecule and of the surface's light atoms that it engages. A small imaginary one counts as real, and any under 50 cm⁻¹ is raised to that. Estimated vibrations come from a rule of ours, which turns a gas's rigid motions into soft vibrations and is fitted to calculated ones, so their prefactors are only typical ones. On 919 calculated states, most of them outside that fit, it misses the free energy's thermal part by 12% on average (about 13-fold in a rate at 280 °C), and by far more with bulky ligands, so it's shifted to match a like calculated state where there is one. Every site is taken to cover 0.2 nm², to match the calculated one, to ignore its neighbours and to trap each molecule that strikes it while it's empty. Desorption follows from that by detailed balance. “At once” marks a constant over kT/h, about 10¹³ s⁻¹, where this theory fails and no spread is given. A reaction's rate is how fast an unreacted site is converted for good, if that were its only reaction. A product can fall back until its by-product leaves, or until a further step uses it up, which is assumed to take a second. Only the time that a site spends unreacted is counted, so a rate can exceed that step's. An H atom that splits off an arriving molecule on a metal is assumed not to return. The rate includes the wait for a molecule, so it can't exceed the collisions, and methods that all reach that limit may still differ on the barrier. Tunnelling, other conformers and a weakly bound molecule's free gliding are left out, so the spread isn't the whole error. These are single steps on an ideal face, and not rates of growth.", "celsius": [150, 250, 350], "pressures_Pa": {"precursor": 10, "co-reactant": 100}}, "surfaces": {"Ru(0001)": {"is": "bare Ru(0001)", "work_function_eV": {"r²SCAN+rVV10": 5.15}}, "methoxylated cristobalite": {"is": "α-cristobalite SiO₂(101) with 4.9 OCH₃ per nm²", "slab's_band_edges_from_the_vacuum_eV": {"r²SCAN+rVV10": {"highest_filled": -6.72, "lowest_empty": -0.47}, "HSE06-D3(BJ)": {"highest_filled": -7.58, "lowest_empty": -0.55}}}}, "precursor_on_the_clean_surfaces": {"Ru(0001)": {"cell": "1.01 nm², 64 atoms before the gas, 3×3 k-points and 540 eV", "doubts": ["Some of these results are doubtful; see the notes after them."], "whole_molecule": {"held_by": "9 bonds between its O and the face's Ru and 1 bond between its Ru and the face's Ru", "shortest_distances_Å": {"its O to the face's Ru": 2.13, "its Ru to the face's Ru": 2.78}, "its_most_stretched_bond": "Ru–O, by 17%", "bader_charge_of_the_bound_molecule_e": -1.9, "binding_energy_eV": {"r²SCAN+rVV10": -4.76, "rev-vdW-DF2": -4.09, "optB88-vdW": -4.15, "spread": "0.67 eV (14%)"}, "vibrations": "calculated", "desorption": {"log10_prefactor_per_second_at_250_C": 16.8, "log10_rate_constant_per_second": {"r²SCAN+rVV10": [-39.2, -28.5, -21.2], "rev-vdW-DF2": [-31.1, -21.9, -15.7], "optB88-vdW": [-31.9, -22.5, -16.2], "spread": [8.1, 6.6, 5.5]}}}, "fastest_reaction_by_r²SCAN+rVV10_at_250_C": {"equation": "RuO₄ → RuO₃* + O*", "doubts": ["Some of these results are doubtful; see the notes after them."], "sort": "scission of its Ru–O bond", "lengths_at_its_top_Å": {"Ru–O, parting": 2.31}, "bader_charge_of_the_gas's_atoms_at_its_end_e": -2.4, "barrier_eV": "Its top lies below the bound state that is given.", "top_eV": {"r²SCAN+rVV10": -5.26, "rev-vdW-DF2": -4.54, "optB88-vdW": -4.56, "spread": "0.72 eV (14%)"}, "reaction_energy_eV": {"r²SCAN+rVV10": -5.64, "rev-vdW-DF2": -4.83, "optB88-vdW": -4.86, "spread": "0.81 eV (14%)"}, "vibrations": "calculated", "notes_on_the_results": {"doubts": ["One of its bonds parts where no saddle was located, so its saddle is that of another stage.", "Its reaction energy is that of a lower form of the product, to which no way was calculated."]}}, "log10_rate_of_the_fastest_reaction_per_site_per_second": {"r²SCAN+rVV10": [4.3, 4.3, 4.2], "rev-vdW-DF2": [4.3, 4.3, 4.2], "optB88-vdW": [4.3, 4.3, 4.2], "spread": [0.0, 0.0, 0.0]}, "notes_on_the_results": {"doubts": ["The search for poses also met a reacted state (RuO₄ → RuO₂* + O* + O*) at about -6.7 eV in r²SCAN+rVV10, below the bound molecule and every product on the surface that is given. No path to it is given, so the molecule may be held more firmly than these values and rates suggest.", "One of its paths starts from a minimum at about -5.3 eV in r²SCAN+rVV10, which lies below the bound molecule but wasn't counted as whole. A molecule that settles there is held more firmly, and may face higher barriers, than is given."]}}, "methoxylated cristobalite": {"cell": "1.63 nm², 136 atoms before the gas, 1×1 k-points and 540 eV", "doubts": ["Some of these results are doubtful; see the notes after them."], "whole_molecule": {"held_by": "no bond or hydrogen bond, going by distances", "shortest_distances_Å": {"its Ru to the face's O": 3.09}, "bader_charge_of_the_bound_molecule_e": -0.05, "binding_energy_eV": {"r²SCAN+rVV10": -0.51, "rev-vdW-DF2": -0.35, "optB88-vdW": -0.53, "HSE06-D3(BJ)": -0.49, "ωB97M-V": -0.48, "spread": "0.18 eV (35%)"}, "vibrations": "calculated", "desorption": {"log10_prefactor_per_second_at_250_C": 15.4, "log10_rate_constant_per_second": {"r²SCAN+rVV10": [10.6, 11.6, 12.2], "rev-vdW-DF2": [12.6, "at once", "at once"], "optB88-vdW": [10.4, 11.4, 12.0], "HSE06-D3(BJ)": [10.9, 11.8, 12.3], "ωB97M-V": [11.1, 11.9, 12.5], "spread": [2.2, null, null]}}}, "fastest_reaction_by_r²SCAN+rVV10_at_250_C": {"equation": "C–H* + RuO₄ → C–(RuO₄·H)*", "doubts": ["Some of these results are doubtful; see the notes after them."], "sort": "addition of the face's C–H to two of its oxo ligands", "lengths_at_its_top_Å": {"C–H, parting": 1.4, "H–O, forming": 1.17, "O–C, forming": 2.46}, "bader_charge_of_the_gas's_atoms_at_its_end_e": -1.21, "barrier_eV": {"r²SCAN+rVV10": 0.95, "rev-vdW-DF2": 0.92, "optB88-vdW": 0.96, "HSE06-D3(BJ)": 0.93, "ωB97M-V": 1.01, "spread": "0.09 eV (9%)"}, "top_eV": {"r²SCAN+rVV10": 0.43, "rev-vdW-DF2": 0.57, "optB88-vdW": 0.43, "HSE06-D3(BJ)": 0.44, "ωB97M-V": 0.53, "spread": "0.14 eV (33%)"}, "reaction_energy_eV": {"r²SCAN+rVV10": -1.71, "rev-vdW-DF2": -1.32, "optB88-vdW": -1.47, "HSE06-D3(BJ)": -2.45, "ωB97M-V": -2.93, "spread": "1.61 eV (94%)"}, "vibrations": "calculated", "log10_prefactor_per_second_at_250_C": 11.0, "notes_on_the_results": {"doubts": ["Its reaction energy is that of a lower form of the product, to which no way was calculated."]}}, "log10_rate_of_the_fastest_reaction_per_site_per_second": {"r²SCAN+rVV10": [-5.0, -4.1, -3.5], "rev-vdW-DF2": [-6.6, -5.5, -4.7], "optB88-vdW": [-4.9, -4.1, -3.5], "HSE06-D3(BJ)": [-5.0, -4.2, -3.5], "ωB97M-V": [-6.2, -5.1, -4.3], "spread": [1.7, 1.4, 1.2]}, "other_reactions": [{"equation": "OMe* + RuO₄ → RuO₄(OMe)*, bound by one of its O in the place of that OMe", "r²SCAN+rVV10": {"top_eV": 0.69, "reaction_energy_eV": 0.53}, "notes_on_the_results": {"doubts": ["At 250 °C its product mostly falls back."]}}, {"equation": "RuO₄ → RuO₄*, with its Ru=O added across a bond of the face's Si, which opens", "doubts": ["Some of these results are doubtful; see the notes after them."], "r²SCAN+rVV10": {"top_eV": 1.36, "reaction_energy_eV": 1.36}, "notes_on_the_results": {"doubts": ["At 250 °C its product mostly falls back.", "Its product is only a shoulder just past the saddle, and no settled form of it was found."]}}], "notes_on_the_results": {"doubts": ["D3's coefficients for Ru switch near these structures, by a step of about 0.09 eV for each such atom, so HSE06-D3(BJ)'s values are less sure."]}}}, "co_reactant_on_the_clean_surface": {"Ru(0001)": {"cell": "1.01 nm², 64 atoms before the gas, 3×3 k-points and 510 eV", "doubts": ["Some of these results are doubtful; see the notes after them."], "whole_molecule": {"held_by": "2 bonds between its H and the face's Ru", "shortest_distances_Å": {"its H to the face's Ru": 1.7}, "its_most_stretched_bond": "H–H, by 28%", "bader_charge_of_the_bound_molecule_e": -0.07, "binding_energy_eV": {"r²SCAN+rVV10": -0.68, "rev-vdW-DF2": -0.51, "optB88-vdW": -0.43, "spread": "0.25 eV (37%)"}, "vibrations": "calculated", "desorption": {"log10_prefactor_per_second_at_250_C": 14.7, "log10_rate_constant_per_second": {"r²SCAN+rVV10": [7.1, 8.5, 9.5], "rev-vdW-DF2": [9.1, 10.2, 10.9], "optB88-vdW": [10.1, 11.0, 11.6], "spread": [3.0, 2.5, 2.1]}}}, "fastest_reaction_by_r²SCAN+rVV10_at_250_C": {"equation": "H₂ → H* + H*", "doubts": ["Some of these results are doubtful; see the notes after them."], "sort": "scission of its H–H bond", "lengths_at_its_top_Å": {"H–H, parting": 1.17}, "bader_charge_of_the_gas's_atoms_at_its_end_e": -0.56, "barrier_eV": {"r²SCAN+rVV10": 0.02, "rev-vdW-DF2": 0.03, "optB88-vdW": 0.04, "spread": "0.02 eV"}, "top_eV": {"r²SCAN+rVV10": -0.66, "rev-vdW-DF2": -0.48, "optB88-vdW": -0.38, "spread": "0.28 eV (42%)"}, "reaction_energy_eV": {"r²SCAN+rVV10": -1.38, "rev-vdW-DF2": -1.17, "optB88-vdW": -1.04, "spread": "0.34 eV (25%)"}, "vibrations": "calculated", "notes_on_the_results": {"doubts": ["By r²SCAN+rVV10 at 250 °C its H could return within a second, so its rate holds only if that H is carried off."]}}, "log10_rate_of_the_fastest_reaction_per_site_per_second": {"r²SCAN+rVV10": [6.3, 6.2, 6.2], "rev-vdW-DF2": [6.3, 6.2, 6.2], "optB88-vdW": [6.3, 6.2, 6.2], "spread": [0.0, 0.0, 0.0]}, "notes_on_the_results": {"doubts": ["The bound molecule has a bond far longer than in the gas (H–H, by 28%), so it's only loosely called whole."]}}}, "comparison": {"about": "These are calculated steps on ideal slabs, and no forecast of whether or where a film grows, even where the methods agree. A rule that we built on such steps called 22 of 50 published cases of selective deposition rightly (44%), where always saying “no selectivity” gets 25. What follows comes from the same states as the rates above. The precursor's uptake is how often an empty site gains it for at least a second. Where the bound molecule stays that long, every collision is assumed to count, less any that a calculated saddle before that state turns back. Otherwise it's the collisions times the chance of its likeliest reaction that leaves its central atom there. It has a range where a product can fall back or carry that atom off, or where the whole molecule, if it ignored its neighbours, would fill most sites but leaves within a second, as the further step that uses that state up takes a second or no time. Where r²SCAN+rVV10 has a by-product leave within that second, its calculated exit is the further step, and gives no range.", "log10_of_the_precursor's_uptake_on_Ru(0001)_over_that_on_methoxylated cristobalite": {"r²SCAN+rVV10": [9.3, 8.4, 7.7], "rev-vdW-DF2": [10.9, 9.7, 8.9], "optB88-vdW": [9.2, 8.3, 7.7], "spread": [1.7, 1.4, 1.2]}, "at_250_C": "By r²SCAN+rVV10, on Ru(0001) the precursor binds by 4.8 eV and stays, and is assumed to be taken up at every collision, which is an upper limit, as any barrier on its way in is left out. On methoxylated cristobalite the precursor is taken up by reacting (C–H* + RuO₄ → C–(RuO₄·H)*), at about 10^-4 s⁻¹. Its calculated uptake is at least tenfold faster on Ru(0001) by all 3 methods."}}